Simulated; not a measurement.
{"formula": "MgCd3Cl8", "space_group": "R-3m", "property": "electric field gradients and quadrupole couplings", "method": {"name": "r²SCAN+rVV10", "program": "dft", "known_error": "In our tests on 74 crystals, 83 quadrupole couplings of various elements lay typically 10% from the measured ones, and within 25% four times in five, though small ones can be far off."}, "notes": ["The gradients are for atoms at rest. Vzz is the tensor's principal value of largest size. A coupling is the size of eQVzz/h, for the isotope's tabulated quadrupole moment Q (Stone, IAEA, INDC(NDS)-0833, 2021). A site's number counts its element's sites in the structure's order.", "The remaining notes are on the crystal's structure and ground state.", "The gap of a halide in r²SCAN+rVV10 is typically 25 to 35% too narrow, by our tests."], "structure": {"cell": {"a": 7.57, "c": 17.491}, "sites": [["Mg", "3a", 0, 0, 0], ["Cd", "9e", 0.5, 0, 0], ["Cl", "6c", 0, 0, 0.251], ["Cl", "18h", 0.16, 0.84, 0.0807]], "relaxed_in": "r²SCAN+rVV10", "starting_structure": "a calculated one from the Alexandria database"}, "values": {"sites": {"Mg": {"Vzz_1e21_V_per_m2": 0.21, "asymmetry": 0.0, "isotope": "25Mg", "quadrupole_coupling_size_MHz": 1.0, "highest_NQR_line_MHz": 0.301}, "Cd": {"Vzz_1e21_V_per_m2": 2.46, "asymmetry": 0.18}, "Cl1": {"Vzz_1e21_V_per_m2": -2.3, "asymmetry": 0.0, "Vzz_axis": "along c", "isotope": "35Cl", "quadrupole_coupling_size_MHz": 4.55, "highest_NQR_line_MHz": 2.27}, "Cl2": {"Vzz_1e21_V_per_m2": -3.45, "asymmetry": 0.06, "Vzz_axis": "at 40° to its shortest bond (to Mg)", "isotope": "35Cl", "quadrupole_coupling_size_MHz": 6.81, "highest_NQR_line_MHz": 3.41}}}, "ground_state": {"method": "r²SCAN+rVV10", "program": "dft", "energy_above_hull_meV_per_atom": 7, "magnetic_order": "none"}, "notes_on_the_results": {"notes": ["By Löwdin's projections, Cl1's p orbital along the axis of Vzz holds 1.90 electrons, and the two across it 1.87 each on average; Cl2's p orbital along the axis of Vzz holds 1.92 electrons, and the two across it 1.88 each on average. These counts move charge from anions to cations, so they compare only between sites with like neighbours, and to about 0.03 electron. In our tests an imbalance of under 0.2 electron followed the gradient poorly.", "The remaining notes are on the crystal's structure and ground state.", "The crystal's relaxation began in space group C2/m with 12 atoms in the primitive cell, and ended within 0.03 Å of the higher symmetry of space group R-3m."]}, "run_times": {"this_property": ["r²SCAN+rVV10 single point with electric field gradients (12 atoms, 5×5×5 k-mesh): 16 s on 4 vCPUs (Intel Xeon).", "r²SCAN+rVV10 single point (12 atoms, 5×5×5 k-mesh): 19 s on 4 vCPUs (Intel Xeon).", "Together these used 2.3 vCPU-minutes."]}}